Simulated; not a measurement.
{"material": "amorphous SiO₂/largely crystalline HfO₂ with an oxide layer of 50% Dy and 50% Lu", "family": "dipole layers between amorphous silica and largely crystalline hafnia", "design": {"dopant": "Lu", "codopant": "Dy", "share": 50}, "added_cations_1e14_per_cm2": {"Dy": 3.63, "Lu": 3.63}, "method": "Learned potentials made this structure. NEP89 quenched the two films, and PET-MAD relaxed them, and then, with every mass set to 25 u, melted the middle of the stack at 5000 K, held it at 3200 K for 4.5 ps, cooled it to 1400 K in 9 ps and then to 100 K, and relaxed it. r²SCAN in our DFT code at 500 eV (PAW, Γ point, dipole correction) then relaxed it for up to 12 steps, towards 0.12 eV/Å. Atoms tagged 0 stayed where the potentials put them, and those tagged 2 moved as one body. The undoped stacks' and crystalline oxides' values were calculated beforehand in our DFT code, with the same PAW files. A threshold shift is the vacuum step of a blank, which is the same stack with a layer of HfO₂, less this stack's. The learned potential is poor for open 4f shells, so it melted Y in place of Dy, and only the DFT relaxation tells the two apart. There Dy is trivalent, with its 4f electrons held in the core, so their levels are left out of the gap.", "check_against_measurements": "This method missed its check: for six elements, differences between mean shifts were 0.32 V off, where 0.25 was allowed and predicting no change gives 0.44. That supports a large change's direction, and not its size. The other quantities are unchecked. Measured with Dy alone, in other stacks: about −0.25 V from a 1 nm cap, of which an unknown share reached the interface (Van Elshocht et al., Journal of Vacuum Science and Technology B 27, 209, 2009). No measured shift was compared for Lu.", "limits": "There is no silicon channel, gate metal or fixed charge, and the layer was put at the interface by hand. The potentials have no explicit long-range electrostatics. PET-MAD's energies favour large dipoles more than r²SCAN's do, so it probably exaggerates differences between layers. The slab's free faces can set its gap. The melt's height is fixed by an assumed volume for each oxide, which the added thickness mostly repeats.", "note": "This is one small glass. Its step scatters from glass to glass by 0.6 to 1.2 V, depending on the layer, so only the mean of many is a prediction. A state's shares are as our DFT code divides it among the atoms, and another division would give other shares.", "caution": "Some of these results are doubtful; see the notes after them.", "zero_of_the_shifts": "The blank only adds HfO₂ to HfO₂, which should shift nothing, yet its vacuum step lies 0.26 ± 0.05 V from that of the stack with no layer, for an unknown cause. So the zero of these shifts is unsure by about that much, and those from the blank were mostly more negative than the measured ones.", "threshold_shift_of_all_cells_V": {"mean": -0.386, "standard_error": 0.072, "cells": 128, "mean_from_the_stack_with_no_layer": -0.121}, "r2SCAN": {"vacuum_step_hafnia_less_silica_eV": -0.805, "slab_gap_eV": 4.494, "highest_filled_state_shares": {"O": 0.95, "Si": 0.0, "Hf": 0.05, "Lu": 0.0, "Dy": 0.0}, "lowest_empty_state_shares": {"O": 0.49, "Si": 0.02, "Hf": 0.42, "Lu": 0.04, "Dy": 0.03}, "threshold_shift_V": -0.202, "largest_force_left_eV_per_angstrom": 0.116, "dopants": {"Dy": {"effective_coordination_number": 5.36, "oxygen_bond_angstrom": 2.272, "share_of_its_oxygens_on_Si": 0.55, "share_of_its_oxygens_on_Hf": 0.5}, "Lu": {"effective_coordination_number": 5.07, "oxygen_bond_angstrom": 2.194, "share_of_its_oxygens_on_Si": 0.42, "share_of_its_oxygens_on_Hf": 0.58}}, "Si_O_Si_bridges": 41, "oxygens_on_one_Si": 14, "O_O_bonds": 0}, "structure_from_the_learned_potentials": {"cell_angstrom": [10.5, 10.5, 29.0], "elements": "O Si O Si O O O O O O Si O Si O O O O Si O Si O O O Si O O Si O O O O Si Si Si O O Si O Si O O O O O O O Si Si Si O Si O Si Si O Si O O O O Si O Si Si O O O O O O Si O O Hf O O Hf Hf Hf Hf O Hf O O Hf O Hf Hf Hf Hf O Hf O O O Hf O O Hf Hf O O O O O O O O O O O Hf Hf O O O O O Hf O Hf Hf O Hf Hf O O O Hf O O O O O O O Hf O O O O O O O Lu O Lu O O O O Lu Dy Dy O O O Dy Lu O O O Dy O", "tags": "01110011101001001010010001100110000011100011000111010000011110111111101121121222211212222111122112211222212212121121222121121112222112111112121111111111111111111111", "positions_angstrom": [[3.092, 1.121, 7.561], [9.393, 9.724, 13.046], [5.322, 5.681, 9.81], [5.91, 9.108, 10.884], [2.183, 6.984, 5.77], [3.866, 6.94, 7.811], [1.644, 2.288, 9.541], [10.141, 8.276, 12.865], [4.438, 9.354, 10.225], [9.058, 6.115, 8.479], [2.945, 9.66, 10.742], [5.565, 9.463, 7.403], [1.804, 0.98, 8.527], [0.532, 4.743, 9.634], [3.583, 2.873, 5.747], [0.832, 9.074, 6.409], [9.565, 2.751, 10.33], [8.568, 6.41, 6.969], [2.04, 10.19, 9.49], [7.041, 9.083, 7.964], [3.903, 4.361, 8.044], [9.018, 1.911, 15.55], [1.005, 6.893, 8.082], [4.42, 4.039, 6.53], [9.868, 6.897, 6.08], [6.508, 5.183, 12.298], [7.628, 0.783, 11.503], [9.535, 0.22, 5.4], [8.294, 2.97, 8.03], [7.026, 5.135, 16.578], [5.993, 8.059, 12.081], [8.001, 0.454, 5.933], [0.483, 0.132, 6.135], [3.167, 1.306, 5.956], [6.786, 10.088, 5.195], [8.024, 4.979, 6.346], [2.636, 6.664, 11.601], [4.738, 3.503, 11.26], [7.822, 5.457, 13.176], [7.524, 7.674, 7.211], [7.779, 2.079, 5.755], [0.487, 0.898, 7.582], [6.914, 8.914, 9.58], [7.55, 6.677, 14.239], [7.997, 10.326, 7.462], [5.934, 3.531, 6.737], [3.774, 6.914, 6.166], [8.11, 2.804, 9.611], [0.578, 3.286, 10.341], [2.876, 0.308, 11.908], [7.532, 3.424, 6.678], [3.708, 6.202, 12.682], [3.947, 5.738, 8.917], [5.308, 9.598, 5.806], [4.627, 8.132, 5.455], [0.841, 7.464, 6.558], [4.285, 0.281, 5.388], [7.486, 1.376, 9.998], [6.22, 0.013, 11.715], [8.881, 10.228, 11.572], [3.593, 8.799, 15.983], [4.343, 5.45, 5.702], [0.012, 6.213, 9.167], [5.876, 4.579, 10.905], [7.2, 3.982, 10.174], [2.425, 8.287, 11.431], [8.28, 4.198, 14.123], [2.837, 6.014, 10.102], [7.87, 1.9, 12.636], [1.712, 0.873, 5.324], [10.292, 6.929, 11.99], [10.319, 7.228, 10.405], [3.738, 3.135, 21.798], [6.792, 8.491, 18.353], [1.668, 1.354, 16.003], [8.938, 8.381, 23.752], [9.372, 6.652, 19.805], [10.235, 3.13, 23.381], [2.324, 8.383, 22.28], [4.987, 3.131, 23.382], [6.459, 10.131, 21.99], [10.418, 1.426, 16.916], [10.327, 6.434, 16.692], [8.987, 6.63, 21.795], [9.338, 10.131, 19.506], [8.938, 1.383, 23.752], [10.235, 6.63, 23.38], [10.236, 10.13, 23.381], [7.572, 1.38, 22.277], [1.111, 4.803, 17.441], [2.75, 8.27, 20.124], [3.4, 3.069, 19.698], [7.252, 8.209, 16.391], [8.987, 10.129, 21.795], [3.689, 8.383, 23.756], [6.556, 5.128, 18.579], [10.163, 3.38, 17.539], [3.689, 4.887, 23.757], [2.323, 4.884, 22.281], [3.567, 6.492, 19.595], [5.459, 6.975, 18.842], [0.879, 4.881, 23.803], [3.689, 1.384, 23.755], [8.938, 4.882, 23.753], [1.21, 6.632, 21.992], [2.353, 1.387, 20.164], [8.989, 3.131, 21.794], [6.132, 8.38, 23.801], [7.8, 4.896, 20.146], [6.46, 3.13, 21.992], [8.143, 9.603, 14.028], [4.986, 10.13, 23.382], [3.429, 2.718, 15.956], [8.065, 6.675, 18.263], [6.131, 1.38, 23.803], [7.886, 10.302, 18.151], [1.209, 3.131, 21.993], [1.21, 10.133, 21.992], [7.573, 4.88, 22.277], [7.88, 8.452, 20.109], [2.322, 1.382, 22.281], [8.333, 6.58, 16.152], [4.53, 7.486, 15.713], [7.572, 8.381, 22.278], [6.383, 1.268, 18.545], [2.489, 4.875, 20.224], [7.792, 1.45, 20.144], [3.738, 10.132, 21.797], [4.986, 6.63, 23.381], [6.459, 6.63, 21.99], [3.738, 6.634, 21.797], [10.149, 1.469, 19.136], [10.338, 4.978, 19.402], [0.88, 8.381, 23.805], [10.421, 8.277, 19.421], [3.15, 2.095, 14.019], [9.112, 3.171, 19.487], [4.802, 4.556, 19.192], [5.465, 9.893, 18.706], [0.88, 1.38, 23.805], [2.285, 6.398, 18.017], [6.131, 4.88, 23.803], [3.17, 9.197, 17.521], [4.867, 1.692, 19.666], [3.544, 10.198, 19.561], [10.42, 10.014, 17.565], [9.606, 2.438, 13.54], [1.212, 6.205, 12.296], [2.579, 3.273, 17.852], [2.06, 8.542, 15.38], [4.809, 4.012, 15.223], [3.121, 2.449, 11.959], [3.63, 5.761, 14.739], [6.26, 8.643, 14.159], [2.102, 4.461, 15.685], [5.327, 1.929, 16.813], [0.008, 0.344, 13.551], [6.928, 3.143, 15.709], [1.12, 8.253, 17.445], [7.443, 3.133, 18.178], [4.263, 9.912, 14.994], [1.055, 3.163, 11.896], [2.191, 0.056, 14.124], [9.123, 5.852, 12.292]]}, "structure_after_r2SCAN": {"cell_angstrom": [10.5, 10.5, 29.0], "elements": "O Si O Si O O O O O O Si O Si O O O O Si O Si O O O Si O O Si O O O O Si Si Si O O Si O Si O O O O O O O Si Si Si O Si O Si Si O Si O O O O Si O Si Si O O O O O O Si O O Hf O O Hf Hf Hf Hf O Hf O O Hf O Hf Hf Hf Hf O Hf O O O Hf O O Hf Hf O O O O O O O O O O O Hf Hf O O O O O Hf O Hf Hf O Hf Hf O O O Hf O O O O O O O Hf O O O O O O O Lu O Lu O O O O Lu Dy Dy O O O Dy Lu O O O Dy O", "tags": "01110011101001001010010001100110000011100011000111010000011110111111101121121222211212222111122112211222212212121121222121121112222112111112121111111111111111111111", "positions_angstrom": [[3.092, 1.121, 7.561], [9.474, 9.85, 12.93], [5.332, 5.772, 9.776], [5.945, 9.067, 10.832], [2.183, 6.984, 5.77], [3.866, 6.94, 7.811], [1.622, 2.291, 9.523], [10.123, 8.366, 12.697], [4.507, 9.329, 10.106], [9.058, 6.115, 8.479], [3.01, 9.627, 10.605], [5.565, 9.463, 7.403], [1.804, 0.98, 8.527], [0.493, 4.748, 9.595], [3.583, 2.873, 5.747], [0.832, 9.074, 6.409], [9.529, 2.752, 10.378], [8.568, 6.41, 6.969], [2.04, 10.131, 9.394], [7.041, 9.083, 7.964], [3.903, 4.361, 8.044], [9.216, 1.943, 15.178], [1.005, 6.893, 8.082], [4.42, 4.039, 6.53], [9.868, 6.897, 6.08], [6.53, 5.129, 12.242], [7.514, 0.899, 11.579], [9.535, 0.22, 5.4], [8.294, 2.97, 8.03], [7.247, 4.981, 16.105], [6.031, 7.962, 11.959], [8.001, 0.454, 5.933], [0.483, 0.132, 6.135], [3.167, 1.306, 5.956], [6.786, 10.088, 5.195], [8.024, 4.979, 6.346], [2.635, 6.655, 11.556], [4.819, 3.498, 11.038], [7.952, 5.52, 12.88], [7.524, 7.674, 7.211], [7.779, 2.079, 5.755], [0.487, 0.898, 7.582], [6.995, 8.942, 9.571], [7.756, 6.76, 13.898], [7.997, 10.326, 7.462], [5.934, 3.531, 6.737], [3.774, 6.914, 6.166], [8.077, 2.858, 9.609], [0.55, 3.306, 10.297], [2.961, 0.344, 11.676], [7.532, 3.424, 6.678], [3.713, 6.104, 12.575], [3.947, 5.738, 8.917], [5.308, 9.598, 5.806], [4.627, 8.132, 5.455], [0.841, 7.464, 6.558], [4.285, 0.281, 5.388], [7.315, 1.53, 10.089], [6.229, -0.067, 11.755], [8.911, 10.528, 11.531], [3.816, 8.756, 15.65], [4.343, 5.45, 5.702], [0.01, 6.237, 9.14], [5.915, 4.637, 10.808], [7.274, 4.151, 10.058], [2.52, 8.292, 11.388], [8.62, 4.344, 13.807], [2.806, 5.972, 10.065], [7.675, 2.017, 12.745], [1.712, 0.873, 5.324], [10.311, 7.038, 11.819], [10.454, 7.388, 10.262], [4.025, 2.993, 21.323], [7.03, 8.343, 17.908], [1.879, 1.245, 15.645], [9.226, 8.24, 23.278], [9.627, 6.508, 19.335], [10.522, 2.989, 22.906], [2.611, 8.241, 21.805], [5.274, 2.989, 22.907], [6.746, 9.989, 21.515], [10.611, 1.294, 16.486], [10.59, 6.296, 16.317], [9.275, 6.488, 21.32], [9.585, 9.985, 19.035], [9.225, 1.242, 23.277], [10.522, 6.488, 22.905], [10.524, 9.988, 22.906], [7.859, 1.239, 21.802], [1.367, 4.657, 17.093], [3.027, 8.119, 19.653], [3.708, 2.927, 19.251], [7.566, 8.064, 16.009], [9.274, 9.988, 21.32], [3.976, 8.242, 23.281], [6.824, 4.952, 18.098], [10.421, 3.242, 17.153], [3.976, 4.746, 23.282], [2.61, 4.742, 21.806], [3.852, 6.354, 19.118], [5.74, 6.82, 18.427], [1.166, 4.739, 23.328], [3.976, 1.242, 23.28], [9.226, 4.741, 23.278], [1.497, 6.491, 21.517], [2.635, 1.258, 19.695], [9.276, 2.989, 21.319], [6.419, 8.238, 23.326], [8.067, 4.745, 19.681], [6.748, 2.989, 21.517], [8.247, 9.773, 13.928], [5.274, 9.988, 22.907], [3.657, 2.628, 15.589], [8.314, 6.494, 17.81], [6.418, 1.239, 23.328], [8.132, 10.166, 17.693], [1.497, 2.989, 21.518], [1.497, 9.991, 21.518], [7.86, 4.739, 21.802], [8.143, 8.308, 19.642], [2.609, 1.24, 21.806], [8.6, 6.396, 15.743], [4.85, 7.512, 15.487], [7.859, 8.24, 21.802], [6.655, 1.135, 18.039], [2.766, 4.742, 19.741], [8.064, 1.308, 19.671], [4.025, 9.99, 21.322], [5.273, 6.488, 22.906], [6.746, 6.489, 21.515], [4.026, 6.492, 21.322], [10.41, 1.307, 18.679], [10.619, 4.847, 18.998], [1.168, 8.24, 23.33], [10.682, 8.136, 18.976], [3.361, 1.99, 13.704], [9.363, 3.022, 19.034], [5.053, 4.409, 18.665], [5.691, 9.763, 18.114], [1.168, 1.238, 23.33], [2.641, 6.273, 17.472], [6.418, 4.738, 23.328], [3.289, 9.186, 17.128], [5.165, 1.537, 19.202], [3.831, 10.07, 19.103], [10.622, 9.859, 17.077], [9.734, 2.469, 13.19], [1.18, 6.273, 12.222], [2.816, 3.138, 17.453], [2.349, 8.359, 14.972], [4.96, 3.996, 14.905], [3.18, 2.49, 11.735], [3.76, 5.769, 14.646], [6.429, 8.664, 13.996], [2.254, 4.313, 15.304], [5.577, 1.825, 16.336], [0.183, 0.374, 13.366], [7.084, 3.01, 15.122], [1.338, 8.107, 17.033], [7.705, 2.992, 17.719], [4.45, 9.891, 14.674], [1.066, 3.203, 11.833], [2.37, -0.03, 13.831], [9.091, 5.972, 11.829]]}, "notes_on_the_results": {"known_limit": "Where our DFT code holds a lanthanide's 4f shell in the core, it uses pslibrary's PAW files with an added f projector. That projector was set by agreement with VASP, so a repeat in VASP isn't wholly independent. "}, "run_times": ["melt and quench of 2 cells with the learned potential PET-MAD, 64 runs (164 atoms): 3,044 to 5,144 s each on 4 vCPUs (AMD EPYC).", "r²SCAN relaxation in our DFT code, 128 runs (164 atoms): 127 to 1,263 s each on 16 vCPUs (AMD EPYC, Intel Xeon).", "HSE06 single point in our DFT code, 4 runs (164 atoms): 567 to 900 s each on 16 vCPUs (AMD EPYC)."]}